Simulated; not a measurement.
{"material": "Al0.67Sc0.33N with compensating vacancies on 2.08% of the cation sites and compensating vacancies on 2.08% of the N sites, stress-free", "series": ["Wurtzites with 1 anion vacancy and 1 cation vacancy, in a cell of 48 formula units, stress-free: the host changes", "Al0.67Sc0.33N with n anion vacancies and n cation vacancies, in a cell of 48 formula units, stress-free: the number n changes"], "method": "Plane-wave PAW DFT in our DFT code, with static nuclei, in a neutral periodic cell of 48 formula units, Al31Sc16N47. Structures were searched with the learned potential PET-MAD, which also proposed the steps, and relaxed on r²SCAN+rVV10's forces at the k-point (¼, ¼, ¼). Values in r²SCAN, PBEsol and LDA are each relaxed again in that functional, on its own lattice, and HSE06's are single points on the r²SCAN+rVV10 structures. Energies, gaps and charges are taken on four k-points that include Γ, after a search for lower electronic states, which also tries spin in the main method, and in the others if the gap is narrow. A gap is between the last filled and the first empty level there, a defect's included. The smooth cutoff is centred at 570 eV, or 510 eV in HSE06. The cell's size and c/a are free, and it keeps its hexagonal shape. The cations are in one fixed quasi-random arrangement. Coordinations are Hoppe's effective ones, with their weighted bond lengths. The dopants' and vacancies' sites aren't searched again in the reversed state, so it can differ in energy. Uniform reversal is a climbing elastic band on which the columns of atoms along c are held in step. The atoms are otherwise free. A barrier is its top over the starting state. That top wasn't tested for a second unstable direction, so a lower way may lie beside it. The polarisation is half the charge that a reversal moves along c, by Berry phases. Those phases, and the images' and the reversed state's energies, are at (¼, ¼, ¼). The steepest slope is the field along c at which the band's own path would run downhill throughout. Nothing is relaxed in a field, so it only estimates the intrinsic coercive field. Real films switch by nuclei and moving walls, at lower fields. The free path holds no atoms, and its barrier depends on the cell's size. It was searched with PET-MAD, on which its way between the saddles rests. The other methods have only the saddle that is highest in the main one.", "known_errors": ["The checks against measurements give mean differences, for r²SCAN+rVV10 unless another method is named. Our marks were set beforehand. A value's is in brackets, and changes between compositions or stresses have to be within 50% of their size, with 80% going the right way.", "The polarisation, against the remanent one of AlScN, AlBN, AlYN, AlGdN, GaScN and ZnMgO films: 7% off on 15 values (mark 10%); the changes are 37% off; 6 of 6 go the right way. This met our marks.", "The steepest slope of a uniform reversal's energy against its polarisation, in stress-free cells, against alloy films' coercive fields: 4.0 times as large on 9 values (mark 50%). This missed our marks. In clamped AlScN it's 6 times. Films switch by nuclei and moving walls.", "That slope's relative changes, against those of coercive fields: the changes are 39% off; 12 of 14 go the right way. This met our marks.", "Barriers have no measured values. Other dopants weren't checked, nor the effects of vacancies.", "VASP's r²SCAN+rVV10 differs by 1% on 6 barriers (of 228 meV per formula unit on average).", "In undoped crystals, on 24 barriers (of 409 meV per formula unit on average), the differences from the RPA are 3% for r²SCAN+rVV10, 4% for r²SCAN, 8% for PBEsol, 4% for LDA and 2% for HSE06.", "The free path is searched twice, the second time harder, and the lower sound one is kept. ", "Our DFT code warns that the Berry phases' mesh is coarse, but 2×2×4 k-points changed 7 polarisations by 0.2% at most.", "Another quasi-random arrangement of the dopants changed 12 uniform barriers by 4% on average, and 19 meV per formula unit at most."], "starting_state": {"r²SCAN+rVV10": {"a_A": 3.278, "c_A": 4.961, "c_over_a": 1.513, "mean_u": 0.4056, "least_and_most_buckling_of_a_column_A": [0.02, 0.63], "volume_per_cation_site_A3": 23.09, "by_element": {"Al": {"coordination": 3.9, "bond_A": 1.9, "bader_charge_e": 2.49}, "Sc": {"coordination": 4.0, "bond_A": 2.081, "bader_charge_e": 1.89}, "N": {"coordination": 3.7, "bond_A": 1.941, "bader_charge_e": -2.29}}}, "gap_eV": {"r²SCAN+rVV10": 1.64, "HSE06": 2.37}}, "uniform_reversal": {"by the layered hexagonal structure": {"motion": "Each buckled layer flattens, and buckles the other way.", "barrier_meV_per_formula_unit": {"r²SCAN+rVV10": 55.3, "r²SCAN": 64.1, "PBEsol": 31.0, "LDA": 24.9, "HSE06": 55.3}, "polarisation_uC_per_cm2": {"r²SCAN+rVV10": 97.2, "r²SCAN": 98.3, "PBEsol": 94.5, "LDA": 93.9}, "steepest_slope_as_a_field_there_and_back_MV_per_cm": {"r²SCAN+rVV10": [10.2, 10.8], "r²SCAN": [11.5, 11.9], "PBEsol": [6.7, 7.2], "LDA": [5.9, 6.5]}, "reversed_state's_energy_meV_per_formula_unit": {"r²SCAN+rVV10": -4.1, "r²SCAN": -3.6, "PBEsol": -4.1, "LDA": -4.7}, "r²SCAN+rVV10": {"anions'_mean_travel_against_the_cations_A": 0.94, "effective_charge_of_an_anion_over_that_travel_e": -3.04, "images": {"charge_switched_uC_per_cm2": [0.0, 6.6, 15.3, 26.9, 43.1, 64.9, 92.0, 127.7, 149.1, 165.9, 178.0, 187.2, 194.3], "energy_meV_per_formula_unit": [0.0, 4.3, 16.1, 32.5, 48.2, 54.9, 51.7, 54.5, 48.3, 31.7, 0.5, -4.1], "largest_force_left_eV_per_A": 0.05}}, "top": {"r²SCAN+rVV10": {"a_A": 3.407, "c_A": 4.393, "c_over_a": 1.289, "mean_u": 0.4699, "least_and_most_buckling_of_a_column_A": [0.01, 0.17], "volume_per_cation_site_A3": 22.08, "by_element": {"Al": {"coordination": 4.2, "bond_A": 1.94, "bader_charge_e": 2.5}, "Sc": {"coordination": 4.6, "bond_A": 2.104, "bader_charge_e": 1.88}, "N": {"coordination": 4.1, "bond_A": 1.982, "bader_charge_e": -2.29}}}, "gap_eV": {"r²SCAN+rVV10": 1.4, "HSE06": 2.08}}}}, "lowest_free_path_found": {"search": "PET-MAD relaxed 10 paths, towards 1 reversed state. The one that was kept, by its r²SCAN+rVV10 top, began as the route by the layered hexagonal structure, taken by single columns. It has 14 high summits in PET-MAD, of which r²SCAN+rVV10 refined 1.", "barrier_meV_per_formula_unit": {"r²SCAN+rVV10": 45.7, "r²SCAN": 43.6, "HSE06": 42.1}, "r²SCAN+rVV10": {"barrier_eV_per_cell": 2.19, "barrier_over_the_lowest_uniform_one": 0.83, "columns_at_the_top": {"under a fifth of the way": 6, "on their way": 2, "over four fifths of the way": 16}}, "top": {"r²SCAN+rVV10": {"a_A": 3.29, "c_A": 4.974, "c_over_a": 1.512, "mean_u": 0.5311, "least_and_most_buckling_of_a_column_A": [-0.61, 0.65], "volume_per_cation_site_A3": 23.32, "by_element": {"Al": {"coordination": 3.9, "bond_A": 1.894, "bader_charge_e": 2.49}, "Sc": {"coordination": 4.0, "bond_A": 2.087, "bader_charge_e": 1.9}, "N": {"coordination": 3.7, "bond_A": 1.936, "bader_charge_e": -2.29}}}, "gap_eV": {"r²SCAN+rVV10": 1.8, "HSE06": 2.55}}}, "changes": {"from": "AlN with Sc on 33.3% of the cation sites, stress-free", "the barrier to uniform reversal by the layered hexagonal structure, in meV per formula unit": {"r²SCAN+rVV10": -26.5, "r²SCAN": -27.1, "PBEsol": -21.7, "LDA": -21.1, "HSE06": -25.0, "methods_agree_on_the_sign": "yes"}, "the barrier on the lowest free path found, in meV per formula unit": {"r²SCAN+rVV10": -14.3, "r²SCAN": -14.5, "HSE06": -14.8, "methods_agree_on_the_sign": "yes among these, but there is no value in LDA"}, "the polarisation that reverses by the layered hexagonal structure, in μC/cm²": {"r²SCAN+rVV10": -13.3, "r²SCAN": -13.0, "PBEsol": -13.9, "LDA": -14.7, "methods_agree_on_the_sign": "yes"}}, "r²SCAN+rVV10_structure_at_the_top_by_the_layered_hexagonal_structure": {"cell_A": [[10.222, 0.0, 0.0], [0.0, 11.803, 0.0], [0.0, 0.0, 8.786]], "fractional_positions": {"Al": "0.0014 0.0048 0.9852; 0.1646 0.2489 0.9428; 0.9746 0.1505 0.2252; 0.9977 0.0085 0.4825; 0.1590 0.2493 0.5063; 0.9895 0.1681 0.7457; 0.1592 0.4170 0.7364; 0.9966 0.6703 0.2452; 0.1603 0.9167 0.2407; 0.9926 0.4954 0.4905; 0.9962 0.6683 0.7233; 0.1648 0.9254 0.7267; 0.5089 0.4146 0.2464; 0.5025 0.2498 0.4700; 0.3397 0.4961 0.9890; 0.5066 0.7476 0.9781; 0.5071 0.9133 0.2407; 0.5124 0.7515 0.4919; 0.5045 0.9146 0.7271; 0.8261 0.2496 0.9883; 0.6688 0.1608 0.2498; 0.6729 0.9975 0.4907; 0.8355 0.2484 0.4822; 0.6726 0.1640 0.7228; 0.8326 0.4126 0.7355; 0.6629 0.5001 0.9810; 0.8358 0.9180 0.2447; 0.6739 0.5025 0.4922; 0.8326 0.7524 0.4924; 0.6746 0.6677 0.7362; 0.8385 0.9228 0.7243", "Sc": "0.1652 0.4115 0.2270; 0.9960 0.5005 0.9735; 0.1634 0.7568 0.9803; 0.1615 0.7554 0.4837; 0.3330 0.0015 0.9961; 0.4967 0.2496 0.0103; 0.3359 0.0092 0.4609; 0.3396 0.1658 0.7243; 0.5076 0.4124 0.7287; 0.3402 0.6726 0.2310; 0.3325 0.4935 0.4794; 0.3375 0.6674 0.7331; 0.6699 0.0008 0.9769; 0.8276 0.4129 0.2327; 0.8359 0.7581 0.9748; 0.6736 0.6683 0.2331", "N": "0.9965 0.9966 0.2182; 0.0045 0.1720 0.4420; 0.1474 0.4056 0.4646; 0.9992 0.0131 0.7131; 0.1418 0.2549 0.7236; 0.0025 0.1739 0.9909; 0.1752 0.4071 0.9709; 0.0005 0.5114 0.2186; 0.1520 0.7549 0.2230; 0.9866 0.6580 0.4788; 0.1520 0.9287 0.4703; 0.9980 0.4975 0.7167; 0.1569 0.7586 0.7184; 0.9990 0.6671 0.9526; 0.1541 0.9289 0.9590; 0.3336 0.9671 0.2251; 0.5252 0.2567 0.2414; 0.3240 0.1886 0.4788; 0.5157 0.4180 0.4715; 0.3372 0.9890 0.7115; 0.5170 0.2423 0.7019; 0.3179 0.1755 0.9621; 0.5013 0.4239 0.9715; 0.3410 0.4905 0.2205; 0.5098 0.7586 0.2127; 0.3472 0.6726 0.4713; 0.5180 0.9114 0.4717; 0.3194 0.4901 0.7190; 0.5168 0.7517 0.7187; 0.3435 0.6598 0.9720; 0.5028 0.9050 0.9590; 0.6715 0.9982 0.2261; 0.8279 0.2373 0.2185; 0.6769 0.1606 0.4755; 0.8322 0.4125 0.4749; 0.6715 0.9994 0.7129; 0.8370 0.2483 0.7151; 0.6737 0.1717 0.9595; 0.8206 0.4088 0.9634; 0.6592 0.4978 0.2161; 0.8471 0.7606 0.2236; 0.6731 0.6663 0.4760; 0.8391 0.9189 0.4761; 0.6830 0.5063 0.7190; 0.8348 0.7560 0.7135; 0.6638 0.6606 0.9621; 0.8485 0.9289 0.9565"}}, "notes_on_the_results": {"doubts": ["In LDA no saddle was found near the free path's top, so it has no value there."]}, "run_times": ["one route's r²SCAN+rVV10 relaxations and elastic bands in our DFT code, with starts and steps from PET-MAD (94 atoms): 1,472 s on 8 vCPUs (Intel Xeon).", "a search for paths with PET-MAD, and its r²SCAN+rVV10 saddles in our DFT code, 2 runs (94 atoms): 2,364 to 3,634 s each on 16 vCPUs (Intel Xeon).", "r²SCAN+rVV10 single points in our DFT code, with a search for lower electronic states and Bader charges (94 atoms): 747 s on 8 vCPUs (Intel Xeon).", "the phases, bands and saddle relaxed again in r²SCAN, in our DFT code, with steps from PET-MAD (94 atoms): 805 s on 8 vCPUs (Intel Xeon).", "r²SCAN single points in our DFT code, with a search for lower electronic states (94 atoms): 399 s on 8 vCPUs (Intel Xeon).", "the phases, bands and saddle relaxed again in PBEsol, in our DFT code, with steps from PET-MAD (94 atoms): 1,063 s on 8 vCPUs (Intel Xeon).", "PBEsol single points in our DFT code, with a search for lower electronic states (94 atoms): 322 s on 8 vCPUs (Intel Xeon).", "the phases, bands and saddle relaxed again in LDA, in our DFT code, with steps from PET-MAD (94 atoms): 523 s on 8 vCPUs (Intel Xeon).", "LDA single points in our DFT code, with a search for lower electronic states (94 atoms): 179 s on 8 vCPUs (Intel Xeon).", "HSE06 single points in our DFT code, with a search for lower electronic states (94 atoms): 7,691 s on 16 vCPUs (Intel Xeon).", "r²SCAN+rVV10 single points in our DFT code, with a search for lower electronic states and Berry phases (94 atoms): 803 s on 8 vCPUs (Intel Xeon).", "r²SCAN single points in our DFT code, with a search for lower electronic states and Berry phases (94 atoms): 623 s on 8 vCPUs (Intel Xeon).", "PBEsol single points in our DFT code, with a search for lower electronic states and Berry phases (94 atoms): 151 s on 8 vCPUs (Intel Xeon).", "LDA single points in our DFT code, with a search for lower electronic states and Berry phases (94 atoms): 124 s on 8 vCPUs (AMD EPYC)."]}